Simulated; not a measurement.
{"material": "amorphous SiO₂/largely crystalline HfO₂ with an oxide layer of 75% Ti and 25% Hg", "family": "dipole layers between amorphous silica and largely crystalline hafnia", "design": {"dopant": "Ti", "codopant": "Hg", "share": 25}, "added_cations_1e14_per_cm2": {"Hg": 1.81, "Ti": 5.44}, "method": "Learned potentials made this structure. NEP89 quenched the two films, and PET-MAD relaxed them, and then, with every mass set to 25 u, melted the middle of the stack at 5000 K, held it at 3200 K for 4.5 ps, cooled it to 1400 K in 9 ps and then to 100 K, and relaxed it. r²SCAN at 500 eV (PAW, Γ point, dipole correction) then relaxed it for up to 12 steps, towards 0.12 eV/Å. Atoms tagged 0 stayed where the potentials put them, and those tagged 2 moved as one body. The undoped stacks' and crystalline oxides' values were calculated beforehand in the DFT code, with the same PAW files. A threshold shift is the vacuum step of a blank, which is the same stack with a layer of HfO₂, less this stack's.", "check_against_measurements": "This method missed its check: for six elements, differences between mean shifts were 0.32 V off, where 0.25 was allowed and predicting no change gives 0.44. That supports a large change's direction, and not its size. The other quantities are unchecked. No measured shift was compared for Hg. Measured with Ti alone, in other stacks: about +0.25 V for 1 nm of its oxide (Maeng et al., Applied Physics Letters 96, 082905, 2010).", "limits": "There is no silicon channel, gate metal or fixed charge, and the layer was put at the interface by hand. The potentials have no explicit long-range electrostatics. PET-MAD's energies favour large dipoles more than r²SCAN's do, so it probably exaggerates differences between layers. The slab's free faces can set its gap. The melt's height is fixed by an assumed volume for each oxide, which the added thickness mostly repeats.", "note": "This is one small glass. Its step scatters from glass to glass by 0.6 to 1.2 V, depending on the layer, so only the mean of many is a prediction. A state's shares are as the DFT code divides it among the atoms, and another division would give other shares.", "zero_of_the_shifts": "The blank only adds HfO₂ to HfO₂, which should shift nothing, yet its vacuum step lies 0.26 ± 0.05 V from that of the stack with no layer, for an unknown cause. So the zero of these shifts is unsure by about that much, and those from the blank were mostly more negative than the measured ones.", "threshold_shift_of_all_cells_V": {"mean": -0.39, "standard_error": 0.068, "cells": 112, "mean_from_the_stack_with_no_layer": -0.12}, "r2SCAN": {"vacuum_step_hafnia_less_silica_eV": -3.146, "slab_gap_eV": 1.327, "highest_filled_state_shares": {"O": 0.95, "Si": 0.05, "Hf": 0.0, "Ti": 0.01, "Hg": 0.0}, "lowest_empty_state_shares": {"O": 0.2, "Si": 0.0, "Hf": 0.02, "Ti": 0.78, "Hg": 0.0}, "threshold_shift_V": 1.777, "largest_force_left_eV_per_angstrom": 2.103, "dopants": {"Hg": {"effective_coordination_number": 1.0, "oxygen_bond_angstrom": 2.024, "share_of_its_oxygens_on_Si": 0.5, "share_of_its_oxygens_on_Hf": 0.0}, "Ti": {"effective_coordination_number": 4.2, "oxygen_bond_angstrom": 1.859, "share_of_its_oxygens_on_Si": 0.39, "share_of_its_oxygens_on_Hf": 0.48}}, "Si_O_Si_bridges": 44, "oxygens_on_one_Si": 9, "O_O_bonds": 1}, "structure_from_the_learned_potentials": {"cell_angstrom": [10.5, 10.5, 29.0], "elements": "O O Si O O O O Si Si O O Si O O O Si O O Si Si Si O O Si O O O Si O O Si Si O O O O O Si Si O O O Si Si O O Si O O Si O O O O O O O O O Si O Si Si O O O O Si Si O O Si Hf O O O Hf Hf O O O Hf O Hf O Hf Hf O O Hf Hf O O O O Hf O O O O Hf Hf O Hf Hf O O O O O O O O O Hf Hf Hf Hf O O O O O Hf O O Hf O O O O Hf O O O Hf Hf O O O Hf O O O O O O Ti O O Ti O O Hg O Hg Ti O Ti O O Ti Ti O O O", "tags": "1000101110101100011011011111001100111011010100010001010111100101000010001122121211112122222221222112121221121122111212221221111111121222112212211111111111111111111111", "positions_angstrom": [[1.86, 10.085, 12.514], [0.514, 7.755, 8.011], [7.578, 5.099, 6.05], [5.448, 2.96, 7.404], [1.515, 2.154, 12.748], [6.96, 9.418, 5.832], [8.332, 10.196, 13.599], [7.777, 3.179, 11.135], [2.939, 0.37, 9.592], [1.35, 4.02, 5.465], [3.549, 0.665, 14.316], [0.034, 3.964, 6.45], [1.633, 0.964, 10.36], [4.381, 9.175, 12.902], [3.249, 5.728, 5.695], [6.077, 6.374, 8.303], [7.47, 6.648, 5.476], [9.884, 6.257, 9.783], [0.995, 0.834, 11.875], [3.808, 7.034, 6.46], [4.758, 3.751, 11.26], [7.59, 2.368, 9.727], [5.039, 7.69, 5.631], [8.135, 0.459, 12.138], [8.86, 6.278, 12.353], [0.973, 0.219, 15.201], [3.423, 4.677, 11.596], [5.16, 7.08, 11.06], [6.71, 7.757, 7.736], [0.316, 5.029, 7.641], [7.903, 0.824, 9.255], [3.047, 9.761, 13.545], [4.504, 6.445, 7.834], [2.979, 3.756, 7.536], [6.379, 3.988, 11.502], [9.936, 0.59, 11.949], [4.456, 9.353, 16.233], [4.164, 3.02, 8.361], [9.844, 5.59, 11.276], [8.007, 2.116, 12.324], [4.05, 3.232, 5.213], [1.968, 5.899, 9.401], [5.555, 2.891, 5.797], [1.024, 9.146, 15.393], [9.461, 0.794, 8.644], [3.743, 1.508, 8.769], [9.966, 0.881, 7.114], [4.049, 10.388, 10.65], [0.534, 10.145, 6.801], [2.902, 4.169, 5.945], [2.411, 9.718, 8.541], [5.948, 6.227, 9.888], [6.595, 4.036, 5.285], [4.359, 2.4, 12.056], [0.008, 2.388, 6.837], [8.019, 10.4, 10.551], [5.78, 8.543, 10.843], [3.509, 7.088, 11.022], [0.966, 5.667, 11.731], [0.559, 6.25, 8.652], [9.084, 4.483, 5.884], [5.216, 9.834, 11.643], [1.488, 8.949, 7.455], [4.64, 3.767, 9.663], [8.576, 0.774, 6.304], [6.12, 1.372, 5.622], [6.996, 5.216, 7.585], [7.029, 0.372, 6.558], [2.44, 5.835, 10.971], [2.605, 8.134, 6.569], [6.599, 0.377, 8.183], [6.583, 7.89, 6.112], [1.636, 5.508, 18.426], [0.19, 9.068, 19.959], [6.484, 5.581, 23.779], [1.565, 0.333, 21.973], [4.419, 3.905, 19.678], [2.676, 9.08, 22.255], [1.768, 8.797, 16.782], [9.342, 3.831, 21.775], [8.132, 3.878, 18.113], [3.833, 4.52, 16.274], [8.716, 1.003, 17.929], [9.585, 3.716, 19.603], [4.042, 2.083, 23.744], [1.872, 2.06, 18.394], [0.09, 0.329, 23.36], [4.095, 0.334, 21.779], [9.291, 2.082, 23.735], [2.679, 2.082, 22.264], [7.926, 5.58, 22.252], [9.289, 5.585, 23.731], [6.486, 9.076, 23.78], [5.576, 2.26, 19.64], [1.233, 2.081, 23.787], [5.341, 0.327, 23.364], [4.093, 3.83, 21.78], [6.229, 0.216, 18.461], [3.082, 3.92, 18.223], [6.812, 3.828, 21.972], [4.41, 7.335, 19.695], [5.339, 7.328, 23.358], [3.166, 7.395, 18.14], [5.34, 3.829, 23.365], [7.928, 2.08, 22.257], [8.155, 5.548, 20.162], [5.539, 5.585, 20.004], [1.562, 3.831, 21.974], [3.648, 3.74, 14.433], [0.88, 0.233, 18.314], [9.34, 7.329, 21.768], [6.812, 0.329, 21.97], [0.65, 7.319, 18.372], [2.908, 9.083, 20.098], [7.02, 2.061, 18.114], [0.087, 3.83, 23.363], [7.02, 8.875, 18.279], [2.676, 5.582, 22.258], [1.232, 5.583, 23.781], [9.344, 0.334, 21.773], [3.485, 0.461, 18.126], [4.09, 7.328, 21.774], [6.485, 2.077, 23.784], [4.631, 0.354, 19.73], [5.804, 7.276, 18.114], [8.195, 2.081, 20.143], [9.665, 0.431, 19.598], [5.501, 4.302, 17.736], [2.932, 5.623, 20.117], [0.576, 3.716, 18.1], [3.026, 2.109, 20.113], [0.087, 7.33, 23.355], [8.217, 9.105, 19.95], [1.559, 7.331, 21.963], [4.042, 9.078, 23.73], [7.926, 9.079, 22.25], [6.96, 5.586, 18.494], [2.827, 2.168, 16.466], [6.81, 7.33, 21.962], [1.234, 9.077, 23.78], [9.602, 7.263, 19.671], [9.291, 9.081, 23.725], [4.041, 5.583, 23.735], [0.295, 2.074, 19.936], [7.753, 9.376, 16.484], [6.96, 4.824, 14.427], [0.126, 5.461, 19.895], [7.225, 6.161, 13.306], [2.163, 5.542, 16.475], [4.484, 6.384, 15.778], [1.593, 8.978, 18.706], [6.354, 0.274, 12.213], [5.649, 6.422, 12.436], [9.952, 1.549, 15.266], [2.402, 8.597, 14.528], [8.213, 3.303, 14.9], [3.534, 7.83, 16.28], [5.649, 1.78, 16.489], [8.388, 8.921, 14.888], [10.166, 8.377, 15.081], [5.475, 8.999, 19.965], [4.127, 0.843, 16.348], [3.19, 2.363, 13.449], [7.35, 7.574, 14.381], [9.107, 4.126, 11.072], [8.323, 7.125, 18.126]]}, "structure_after_r2SCAN": {"cell_angstrom": [10.5, 10.5, 29.0], "elements": "O O Si O O O O Si Si O O Si O O O Si O O Si Si Si O O Si O O O Si O O Si Si O O O O O Si Si O O O Si Si O O Si O O Si O O O O O O O O O Si O Si Si O O O O Si Si O O Si Hf O O O Hf Hf O O O Hf O Hf O Hf Hf O O Hf Hf O O O O Hf O O O O Hf Hf O Hf Hf O O O O O O O O O Hf Hf Hf Hf O O O O O Hf O O Hf O O O O Hf O O O Hf Hf O O O Hf O O O O O O Ti O O Ti O O Hg O Hg Ti O Ti O O Ti Ti O O O", "tags": "1000101110101100011011011111001100111011010100010001010111100101000010001122121211112122222221222112121221121122111212221221111111121222112212211111111111111111111111", "positions_angstrom": [[1.784, 10.107, 12.576], [0.514, 7.755, 8.011], [7.578, 5.099, 6.05], [5.448, 2.96, 7.404], [1.438, 2.17, 12.7], [6.96, 9.418, 5.832], [8.268, 10.431, 13.716], [7.781, 3.194, 11.087], [2.937, 0.366, 9.578], [1.35, 4.02, 5.465], [3.363, 0.815, 14.44], [0.034, 3.964, 6.45], [1.611, 0.933, 10.36], [4.28, 9.326, 13.04], [3.249, 5.728, 5.695], [6.077, 6.374, 8.303], [7.47, 6.648, 5.476], [9.88, 6.27, 9.784], [0.95, 0.832, 11.85], [3.808, 7.034, 6.46], [4.77, 3.759, 11.253], [7.577, 2.389, 9.686], [5.039, 7.69, 5.631], [8.097, 0.507, 12.15], [8.84, 6.246, 12.35], [0.893, 0.381, 15.185], [3.396, 4.632, 11.613], [5.11, 7.05, 11.08], [6.71, 7.757, 7.736], [0.316, 5.029, 7.641], [7.893, 0.844, 9.232], [2.928, 9.881, 13.669], [4.504, 6.445, 7.834], [2.979, 3.756, 7.536], [6.391, 4.004, 11.482], [9.894, 0.54, 11.953], [4.109, 9.537, 16.454], [4.164, 3.02, 8.361], [9.833, 5.581, 11.255], [7.993, 2.15, 12.29], [4.05, 3.232, 5.213], [1.961, 5.878, 9.405], [5.555, 2.891, 5.797], [0.792, 9.337, 15.45], [9.461, 0.794, 8.644], [3.743, 1.508, 8.769], [9.966, 0.881, 7.114], [4.012, 10.399, 10.694], [0.534, 10.145, 6.801], [2.902, 4.169, 5.945], [2.411, 9.718, 8.541], [5.937, 6.267, 9.901], [6.595, 4.036, 5.285], [4.386, 2.409, 12.086], [0.008, 2.388, 6.837], [7.979, 10.434, 10.567], [5.712, 8.528, 11.004], [3.465, 7.067, 11.05], [0.942, 5.656, 11.731], [0.559, 6.25, 8.652], [9.084, 4.483, 5.884], [5.136, 9.848, 11.718], [1.488, 8.949, 7.455], [4.633, 3.774, 9.667], [8.576, 0.774, 6.304], [6.12, 1.372, 5.622], [6.996, 5.216, 7.585], [7.029, 0.372, 6.558], [2.413, 5.798, 10.968], [2.605, 8.134, 6.569], [6.599, 0.377, 8.183], [6.583, 7.89, 6.112], [1.214, 5.842, 18.64], [-0.276, 9.33, 20.165], [5.989, 5.859, 23.916], [1.07, 0.611, 22.11], [3.968, 4.18, 19.868], [2.181, 9.358, 22.392], [1.451, 9.033, 16.922], [8.847, 4.11, 21.912], [7.609, 4.124, 18.263], [3.549, 4.038, 16.495], [7.995, 0.882, 18.132], [9.096, 4.105, 19.744], [3.546, 2.361, 23.88], [1.324, 2.327, 18.559], [-0.406, 0.608, 23.497], [3.6, 0.612, 21.916], [8.795, 2.361, 23.871], [2.184, 2.361, 22.401], [7.431, 5.858, 22.388], [8.794, 5.864, 23.867], [5.99, 9.354, 23.916], [5.068, 2.488, 19.821], [0.738, 2.359, 23.924], [4.845, 0.606, 23.501], [3.597, 4.108, 21.917], [5.453, 0.518, 18.301], [2.588, 4.063, 18.44], [6.316, 4.107, 22.109], [3.991, 7.629, 19.848], [4.844, 7.606, 23.494], [2.676, 7.546, 18.321], [4.845, 4.107, 23.502], [7.432, 2.358, 22.394], [7.724, 5.834, 20.251], [5.114, 5.885, 20.147], [1.067, 4.109, 22.111], [3.481, 3.769, 14.494], [0.297, 0.454, 18.433], [8.844, 7.608, 21.905], [6.317, 0.608, 22.107], [0.148, 7.617, 18.476], [2.423, 9.379, 20.184], [6.627, 2.236, 18.438], [-0.408, 4.109, 23.5], [6.557, 9.242, 18.263], [2.181, 5.861, 22.394], [0.736, 5.862, 23.918], [8.848, 0.613, 21.909], [2.851, 0.745, 18.229], [3.595, 7.606, 21.91], [5.989, 2.355, 23.92], [4.045, 0.612, 19.833], [5.277, 7.578, 18.108], [7.703, 2.355, 20.231], [9.141, 0.646, 19.764], [4.96, 4.675, 17.914], [2.484, 5.879, 20.245], [0.12, 4.129, 18.141], [2.504, 2.309, 20.269], [-0.408, 7.608, 23.492], [7.736, 9.403, 20.036], [1.064, 7.609, 22.1], [3.547, 9.357, 23.867], [7.431, 9.358, 22.386], [6.476, 5.897, 18.602], [2.268, 2.435, 16.538], [6.315, 7.608, 22.099], [0.738, 9.356, 23.916], [9.101, 7.57, 19.808], [8.796, 9.36, 23.862], [3.545, 5.862, 23.872], [-0.254, 2.404, 19.917], [7.178, 9.474, 16.399], [6.931, 5.064, 14.576], [-0.272, 5.782, 20.054], [7.191, 6.232, 13.26], [1.959, 5.584, 16.507], [3.31, 6.223, 16.046], [1.066, 9.292, 18.875], [6.326, 0.271, 12.239], [5.561, 6.355, 12.461], [10.064, 1.92, 15.098], [2.221, 8.741, 14.697], [8.244, 3.574, 14.902], [3.11, 8.118, 16.577], [4.845, 2.407, 16.638], [8.128, 9.105, 14.941], [9.921, 8.566, 15.253], [5.006, 9.311, 20.042], [3.632, 1.078, 16.502], [3.12, 2.466, 13.377], [7.263, 7.749, 14.208], [9.125, 4.113, 11.034], [7.817, 7.438, 18.261]]}, "run_times": ["melt and quench of 2 cells with the learned potential PET-MAD, 64 runs (166 atoms): 3,304 to 5,383 s each on 4 vCPUs (AMD EPYC, Intel Xeon).", "r²SCAN relaxation, 123 runs (166 atoms): 114 to 1,283 s each on 16 vCPUs (AMD EPYC, Intel Xeon).", "HSE06 single point, 4 runs (166 atoms): 434 to 530 s each on 16 vCPUs (AMD EPYC)."]}